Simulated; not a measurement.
{"material": "amorphous SiO₂/largely crystalline HfO₂ with an oxide layer of 50% Ce and 50% Sc", "family": "dipole layers between amorphous silica and largely crystalline hafnia", "design": {"dopant": "Sc", "codopant": "Ce", "share": 50}, "added_cations_1e14_per_cm2": {"Ce": 3.63, "Sc": 3.63}, "method": "Learned potentials made this structure. NEP89 quenched the two films, and PET-MAD relaxed them, and then, with every mass set to 25 u, melted the middle of the stack at 5000 K, held it at 3200 K for 4.5 ps, cooled it to 1400 K in 9 ps and then to 100 K, and relaxed it. r²SCAN at 500 eV (PAW, Γ point, dipole correction) then relaxed it for up to 12 steps, towards 0.12 eV/Å. Atoms tagged 0 stayed where the potentials put them, and those tagged 2 moved as one body. The undoped stacks' and crystalline oxides' values were calculated beforehand in the DFT code, with the same PAW files. A threshold shift is the vacuum step of a blank, which is the same stack with a layer of HfO₂, less this stack's.", "check_against_measurements": "This method missed its check: for six elements, differences between mean shifts were 0.32 V off, where 0.25 was allowed and predicting no change gives 0.44. That supports a large change's direction, and not its size. The other quantities are unchecked. No measured shift was compared for Ce. Measured with Sc alone, in other stacks: −0.05 V for a whole film of its oxide, with fixed charge taken out (Adachi et al., ECS Transactions 11(4), 157, 2007).", "limits": "There is no silicon channel, gate metal or fixed charge, and the layer was put at the interface by hand. The potentials have no explicit long-range electrostatics. PET-MAD's energies favour large dipoles more than r²SCAN's do, so it probably exaggerates differences between layers. The slab's free faces can set its gap. The melt's height is fixed by an assumed volume for each oxide, which the added thickness mostly repeats.", "note": "This is one small glass. Its step scatters from glass to glass by 0.6 to 1.2 V, depending on the layer, so only the mean of many is a prediction. A state's shares are as the DFT code divides it among the atoms, and another division would give other shares.", "zero_of_the_shifts": "The blank only adds HfO₂ to HfO₂, which should shift nothing, yet its vacuum step lies 0.26 ± 0.05 V from that of the stack with no layer, for an unknown cause. So the zero of these shifts is unsure by about that much, and those from the blank were mostly more negative than the measured ones.", "threshold_shift_of_all_cells_V": {"mean": -0.417, "standard_error": 0.062, "cells": 126, "mean_from_the_stack_with_no_layer": -0.152}, "r2SCAN": {"vacuum_step_hafnia_less_silica_eV": -2.264, "slab_gap_eV": 0.967, "highest_filled_state_shares": {"O": 0.9, "Si": 0.04, "Hf": 0.0, "Ce": 0.0, "Sc": 0.05}, "lowest_empty_state_shares": {"O": 0.06, "Si": 0.0, "Hf": 0.0, "Ce": 0.94, "Sc": 0.0}, "threshold_shift_V": 0.763, "largest_force_left_eV_per_angstrom": 0.109, "dopants": {"Ce": {"effective_coordination_number": 5.47, "oxygen_bond_angstrom": 2.267, "share_of_its_oxygens_on_Si": 0.25, "share_of_its_oxygens_on_Hf": 0.79}, "Sc": {"effective_coordination_number": 4.48, "oxygen_bond_angstrom": 2.027, "share_of_its_oxygens_on_Si": 0.5, "share_of_its_oxygens_on_Hf": 0.5}}, "Si_O_Si_bridges": 39, "oxygens_on_one_Si": 18, "O_O_bonds": 0}, "structure_from_the_learned_potentials": {"cell_angstrom": [10.5, 10.5, 29.0], "elements": "O Si O O O O Si O O O Si O O O Si O O Si O Si O Si O O O Si O Si Si O Si Si O O O O Si O O O O O Si O O O O O Si Si Si Si O O O O O O O O Si O O Si Si Si O O Si O Si O O Hf O Hf Hf Hf Hf O Hf O Hf Hf O O Hf O Hf O Hf O Hf O O Hf O O O Hf O Hf O O O O O O O O O O Hf O O O O O O O O O O O Hf Hf Hf O Hf O O Hf O O O O Hf O Hf O Hf O O O O Ce O Ce O O O O Ce O O Sc Ce O Sc Sc O O Sc O O O", "tags": "0101000010011010010001010111010000100011110111101101010110111110100100111122112212211212121122221111122122211221212221111222122111121211122221211111111111111111111111", "positions_angstrom": [[2.121, 7.28, 5.232], [6.848, 8.279, 9.84], [10.264, 1.556, 7.968], [9.281, 10.448, 14.219], [2.691, 8.242, 7.722], [8.355, 8.876, 6.787], [4.831, 10.38, 6.116], [0.05, 10.174, 6.007], [5.414, 1.192, 11.158], [6.27, 8.581, 8.355], [0.687, 0.964, 6.744], [10.104, 7.358, 17.672], [9.546, 3.498, 9.461], [10.127, 7.461, 5.604], [0.59, 7.643, 13.411], [0.096, 8.623, 8.019], [5.405, 4.219, 6.382], [8.53, 3.134, 10.684], [1.073, 3.748, 7.572], [0.381, 2.865, 8.727], [3.674, 9.359, 5.538], [10.179, 10.328, 12.766], [3.021, 3.514, 5.709], [8.243, 7.522, 9.723], [0.8, 4.905, 5.249], [4.802, 6.126, 10.011], [5.813, 7.282, 10.62], [6.407, 9.125, 16.364], [0.868, 6.426, 5.816], [4.838, 4.919, 11.088], [1.425, 3.586, 5.997], [3.498, 0.993, 8.339], [4.831, 1.484, 5.642], [4.603, 10.494, 7.709], [8.07, 1.568, 10.712], [6.742, 6.724, 6.625], [9.913, 8.779, 6.557], [4.023, 2.496, 7.941], [3.293, 0.499, 9.819], [1.322, 2.477, 10.04], [4.954, 8.618, 15.965], [2.909, 1.44, 12.059], [6.857, 8.356, 6.869], [3.411, 6.815, 10.313], [1.576, 3.513, 12.493], [5.622, 3.474, 13.035], [7.11, 3.916, 10.559], [1.055, 6.288, 7.435], [1.517, 2.143, 11.65], [6.162, 4.346, 11.79], [1.317, 7.613, 8.325], [7.806, 0.73, 14.383], [0.813, 2.128, 5.594], [7.959, 2.221, 14.941], [2.126, 0.716, 7.486], [7.755, 8.182, 16.332], [0.31, 4.692, 14.337], [6.137, 9.443, 5.873], [1.792, 2.798, 15.294], [1.088, 7.451, 9.887], [3.959, 0.472, 11.301], [9.123, 3.663, 12.109], [2.949, 7.222, 18.044], [5.452, 5.758, 6.996], [6.919, 0.605, 11.346], [3.242, 7.932, 6.204], [4.287, 6.706, 6.389], [6.879, 9.662, 10.654], [4.372, 2.923, 6.398], [5.309, 5.519, 8.602], [1.696, 3.885, 14.052], [9.405, 9.656, 11.561], [4.693, 9.959, 20.08], [4.62, 0.72, 18.457], [2.815, 3.526, 21.746], [4.565, 4.94, 22.232], [6.4, 3.282, 19.686], [9.817, 3.324, 19.571], [4.564, 10.187, 22.246], [6.319, 6.052, 21.952], [9.884, 8.599, 19.628], [9.814, 3.522, 21.75], [1.064, 4.937, 22.232], [4.585, 5.968, 18.513], [7.254, 4.95, 15.44], [2.814, 0.8, 21.95], [5.42, 4.982, 14.374], [4.564, 8.813, 23.718], [9.77, 8.724, 16.202], [8.061, 3.564, 23.705], [2.8, 8.6, 19.622], [6.309, 4.479, 18.042], [9.816, 2.271, 23.334], [2.814, 8.774, 21.762], [4.561, 3.568, 23.703], [1.066, 10.185, 22.246], [7.998, 9.901, 20.127], [6.383, 1.858, 18.0], [4.585, 2.112, 19.901], [1.137, 5.929, 18.266], [6.949, 10.448, 15.546], [8.067, 4.938, 22.236], [1.064, 6.372, 23.763], [8.181, 7.426, 19.645], [4.565, 1.129, 23.762], [6.312, 3.527, 21.748], [6.312, 8.775, 21.762], [9.528, 9.848, 18.017], [3.181, 2.115, 17.731], [1.065, 1.128, 23.764], [1.068, 3.566, 23.703], [10.11, 6.876, 12.363], [2.815, 7.519, 23.342], [10.27, 7.414, 14.807], [8.07, 6.371, 23.766], [9.814, 0.794, 21.955], [6.317, 0.8, 21.952], [8.059, 4.666, 20.02], [1.123, 2.162, 19.58], [1.087, 4.666, 20.063], [6.194, 7.11, 18.145], [9.816, 6.05, 21.948], [9.813, 8.771, 21.761], [4.565, 6.373, 23.762], [6.347, 8.496, 19.687], [8.063, 10.185, 22.248], [6.315, 2.276, 23.333], [9.918, 4.739, 18.068], [2.818, 3.213, 19.7], [2.882, 4.6, 18.256], [4.549, 7.441, 19.979], [2.816, 2.276, 23.332], [6.278, 9.773, 17.952], [2.814, 6.052, 21.947], [1.067, 7.396, 19.746], [1.026, 9.904, 20.02], [3.194, 3.817, 16.328], [8.065, 1.126, 23.768], [9.816, 7.518, 23.342], [1.065, 8.813, 23.718], [6.317, 7.521, 23.343], [5.009, 3.221, 15.669], [8.06, 8.812, 23.719], [9.628, 1.975, 17.958], [7.121, 0.537, 12.954], [8.947, 5.12, 13.625], [0.319, 1.236, 12.294], [3.213, 7.183, 15.51], [3.99, 9.513, 11.948], [4.638, 4.667, 20.108], [0.811, 9.249, 13.203], [2.983, 10.027, 18.178], [1.04, 0.76, 17.753], [8.089, 2.162, 19.972], [2.135, 7.177, 13.442], [6.819, 3.113, 16.312], [8.049, 6.009, 17.931], [6.917, 5.498, 12.755], [9.864, 7.967, 10.626], [3.725, 7.608, 12.106], [3.14, 4.642, 14.349], [4.665, 6.778, 13.816], [8.086, 0.745, 18.572], [4.492, 5.634, 16.37], [0.94, 9.804, 16.247], [1.803, 5.694, 16.341]]}, "structure_after_r2SCAN": {"cell_angstrom": [10.5, 10.5, 29.0], "elements": "O Si O O O O Si O O O Si O O O Si O O Si O Si O Si O O O Si O Si Si O Si Si O O O O Si O O O O O Si O O O O O Si Si Si Si O O O O O O O O Si O O Si Si Si O O Si O Si O O Hf O Hf Hf Hf Hf O Hf O Hf Hf O O Hf O Hf O Hf O Hf O O Hf O O O Hf O Hf O O O O O O O O O O Hf O O O O O O O O O O O Hf Hf Hf O Hf O O Hf O O O O Hf O Hf O Hf O O O O Ce O Ce O O O O Ce O O Sc Ce O Sc Sc O O Sc O O O", "tags": "0101000010011010010001010111010000100011110111101101010110111110100100111122112212211212121122221111122122211221212221111222122111121211122221211111111111111111111111", "positions_angstrom": [[2.121, 7.28, 5.232], [6.881, 8.327, 9.837], [10.264, 1.556, 7.968], [9.543, 10.646, 14.181], [2.691, 8.242, 7.722], [8.355, 8.876, 6.787], [4.831, 10.38, 6.116], [0.05, 10.174, 6.007], [5.541, 1.296, 11.108], [6.27, 8.581, 8.355], [0.687, 0.964, 6.744], [10.688, 7.888, 17.608], [9.557, 3.589, 9.328], [10.127, 7.461, 5.604], [0.874, 7.813, 13.389], [0.096, 8.623, 8.019], [5.405, 4.219, 6.382], [8.563, 3.164, 10.519], [1.073, 3.748, 7.572], [0.381, 2.865, 8.727], [3.674, 9.359, 5.538], [10.398, 10.487, 12.692], [3.021, 3.514, 5.709], [8.28, 7.573, 9.786], [0.8, 4.905, 5.249], [4.819, 6.156, 9.986], [5.801, 7.364, 10.603], [6.896, 9.532, 16.274], [0.868, 6.426, 5.816], [4.938, 5.006, 11.12], [1.425, 3.586, 5.997], [3.498, 0.993, 8.339], [4.831, 1.484, 5.642], [4.603, 10.494, 7.709], [8.132, 1.602, 10.466], [6.742, 6.724, 6.625], [9.913, 8.779, 6.557], [4.023, 2.496, 7.941], [3.331, 0.551, 9.842], [1.339, 2.588, 10.052], [5.478, 8.912, 15.906], [3.081, 1.686, 12.019], [6.857, 8.356, 6.869], [3.435, 6.851, 10.268], [1.712, 3.709, 12.516], [5.963, 3.645, 13.016], [7.169, 3.978, 10.41], [1.055, 6.288, 7.435], [1.657, 2.347, 11.647], [6.342, 4.472, 11.691], [1.317, 7.613, 8.325], [8.116, 1.057, 14.249], [0.813, 2.128, 5.594], [8.397, 2.556, 14.753], [2.126, 0.716, 7.486], [8.302, 8.699, 16.205], [0.577, 4.986, 14.338], [6.137, 9.443, 5.873], [2.119, 3.153, 15.368], [1.099, 7.468, 9.894], [4.066, 0.636, 11.288], [9.212, 3.622, 11.94], [3.502, 7.709, 17.89], [5.452, 5.758, 6.996], [7.044, 0.694, 11.256], [3.242, 7.932, 6.204], [4.287, 6.706, 6.389], [6.957, 9.701, 10.677], [4.372, 2.923, 6.398], [5.309, 5.519, 8.602], [1.961, 4.165, 14.05], [9.564, 9.841, 11.517], [5.294, 10.484, 19.946], [5.201, 1.218, 18.333], [3.448, 4.06, 21.592], [5.198, 5.474, 22.078], [7.0, 3.803, 19.526], [10.427, 3.813, 19.426], [5.198, 10.721, 22.091], [6.952, 6.586, 21.797], [10.5, 9.128, 19.47], [10.447, 4.056, 21.596], [1.698, 5.472, 22.078], [5.173, 6.472, 18.311], [7.661, 5.266, 15.142], [3.448, 1.334, 21.795], [5.774, 5.292, 14.209], [5.197, 9.347, 23.563], [10.307, 9.246, 16.038], [8.694, 4.099, 23.55], [3.396, 9.112, 19.461], [6.962, 4.951, 17.837], [10.449, 2.805, 23.18], [3.447, 9.308, 21.608], [5.194, 4.102, 23.548], [1.699, 10.72, 22.091], [8.622, 10.42, 19.971], [6.975, 2.323, 17.876], [5.194, 2.635, 19.762], [1.719, 6.448, 18.173], [7.205, 10.902, 15.431], [8.7, 5.472, 22.081], [1.697, 6.906, 23.608], [8.788, 7.944, 19.526], [5.198, 1.663, 23.608], [6.945, 4.062, 21.594], [6.945, 9.309, 21.608], [10.128, 10.374, 17.842], [3.724, 2.597, 17.639], [1.698, 1.662, 23.609], [1.701, 4.1, 23.548], [10.269, 7.077, 12.445], [3.448, 8.053, 23.187], [10.796, 7.73, 14.902], [8.703, 6.906, 23.611], [10.448, 1.329, 21.8], [6.95, 1.334, 21.797], [8.663, 5.202, 19.862], [1.71, 2.678, 19.421], [1.7, 5.178, 19.928], [6.82, 7.575, 18.019], [10.449, 6.584, 21.793], [10.446, 9.305, 21.606], [5.198, 6.907, 23.607], [6.952, 8.981, 19.551], [8.696, 10.719, 22.093], [6.948, 2.81, 23.178], [10.516, 5.24, 17.944], [3.412, 3.706, 19.566], [3.48, 5.101, 18.144], [5.142, 7.955, 19.785], [3.449, 2.81, 23.177], [6.805, 10.219, 17.832], [3.447, 6.586, 21.792], [1.684, 7.914, 19.656], [1.639, 10.432, 19.844], [3.624, 4.255, 16.233], [8.698, 1.661, 23.613], [10.45, 8.052, 23.187], [1.698, 9.347, 23.563], [6.95, 8.055, 23.189], [5.444, 3.632, 15.617], [8.693, 9.346, 23.564], [10.218, 2.492, 17.811], [7.416, 0.795, 12.838], [9.208, 5.128, 13.402], [0.5, 1.42, 12.316], [3.666, 7.641, 15.35], [4.098, 9.702, 11.989], [5.294, 5.206, 19.932], [1.042, 9.418, 13.089], [3.587, 10.518, 18.003], [1.641, 1.288, 17.532], [8.695, 2.686, 19.839], [2.419, 7.363, 13.322], [7.287, 3.516, 16.157], [8.69, 6.506, 17.848], [7.164, 5.686, 12.516], [9.926, 8.102, 10.617], [3.936, 7.777, 11.953], [3.457, 4.876, 14.215], [4.976, 7.097, 13.676], [8.7, 1.262, 18.437], [4.964, 6.055, 16.18], [1.492, 10.314, 16.039], [2.31, 6.114, 16.239]]}, "run_times": ["melt and quench of 2 cells with the learned potential PET-MAD, 64 runs (166 atoms): 2,159 to 4,455 s each on 4 vCPUs (AMD EPYC, Intel Xeon).", "r²SCAN relaxation, 127 runs (166 atoms): 387 to 5,953 s each on 16 vCPUs (AMD EPYC, Intel Xeon).", "HSE06 single point, 4 runs (166 atoms): 468 to 1,099 s each on 16 vCPUs (AMD EPYC, Intel Xeon)."]}